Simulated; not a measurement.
{"formula": "Rh4CuGe2", "space_group": "R-3m", "property": "plasma frequency and Fermi velocity", "method": {"name": "r²SCAN", "program": "The DFT code and BoltzTraP2 26.3.1", "known_error": "In our tests on 28 metals, its plasma frequencies missed the measured ones by 13% in the median and were mostly too high, most of all in the magnets Fe and FeSn, at 1.7 and 2.6 times the measured."}, "notes": ["BoltzTraP2 interpolated the bands from 213 irreducible k-points. The sums over the Fermi surface are at 300 K, without spin–orbit coupling. The plasma frequency is Drude's, unscreened. All electrons are taken to have one mean free path λ, which isn't calculated. Correlations that make electrons heavier are left out."], "values": {"plasma_frequency_eV": 5.56, "rms_fermi_velocity_1e5_m_per_s": 6.17, "resistivity_times_mean_free_path_1e-16_ohm_m2": 10.5, "lowest_plasma_frequency_eV": 5.19, "highest_plasma_frequency_eV": 5.74, "resistivity_times_mean_free_path_along_best_axis_1e-16_ohm_m2": 9.91, "resistivity_times_mean_free_path_along_worst_axis_1e-16_ohm_m2": 11.8}, "structure": {"cell": {"a": 4.117, "c": 20.215}, "sites": [["Rh", "6c", 0, 0, 0.1258], ["Rh", "6c", 0, 0, 0.3764], ["Cu", "3a", 0, 0, 0], ["Ge", "6c", 0, 0, 0.2473]], "relaxed_in": "r²SCAN", "starting_structure": "a calculated one from the Alexandria database"}, "ground_state": {"method": "r²SCAN", "program": "dft", "energy_above_hull_meV_per_atom": 15, "magnetic_order": "none"}, "notes_on_the_results": {"notes": ["The plasma frequency is 5.74 eV in the ab plane and 5.19 along c, with a root mean square of 5.56. On their own k-mesh, these sums have 0.44 states per eV and atom at the Fermi level.", "The resistivity times λ is 9.91 × 10⁻¹⁶ Ω m² in the ab plane and 11.8 along c, with a harmonic mean of 10.5."]}, "run_times": {"this_property": ["r²SCAN single point with band energies, 2 runs (7 atoms, 500 k-points): 13 s (bands at 98 k-points) and 15 s (bands at 213 k-points) on 4 vCPUs (AMD EPYC).", "r²SCAN single point with band energies (7 atoms, 500 k-points, bands at 320 k-points): 11 s on 16 vCPUs (AMD EPYC).", "BoltzTraP2, band interpolation and Boltzmann transport, 2 runs (7 atoms, 5 bands): 7 s (98 irreducible k-points) and 8 s (213 irreducible k-points) on 4 vCPUs (AMD EPYC).", "Together these used 5.8 vCPU-minutes."]}}